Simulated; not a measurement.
{"formula": "BaCaAg2Zn2", "space_group": "P-3m1", "property": "optical response and colour of a metal", "method": {"name": "r²SCAN", "program": "dft", "known_error": "In our tests on 21 metals, its reflectance near 633 nm missed the measured one by 4 percentage points in the median, but by 19 to 28 in copper, TiN and AuAl₂, and in an earlier test by 38 in VN."}, "notes": ["The spectrum is that of independent particles, without local fields or spin–orbit coupling. The free electrons' damping isn't calculated, but taken as 0.1 eV. The transitions between bands are smeared by 0.1 eV, and their lifetimes, which would smooth peaks and dips, are left out.", "A reflectance is a flat surface's at normal incidence, and the colour is that of its mirror reflection in daylight. They and ε are means over polarisations. The film is free-standing and has that mean ε, and the sunlight is AM1.5G. The sphere is far smaller than the wavelength, and a value for a range is a mean over photon energy.", "r²SCAN puts the filled d bands of Ag too high, so any transitions from them begin too low, in a true metal by some tenths of an eV.", "The lowest plasmon is taken as the first energy at which ε₁ rises through zero with an ε₂ under 2, or under 5 if that zero is sharp. The strongest peak of energy loss can lie far higher."], "values": {"unscreened_plasma_energy_of_free_electrons_eV": 4.52, "least_unscreened_plasma_energy_over_polarisations_eV": 2.35, "polarisation_of_plasmon_and_onset": "across c", "lowest_plasmon_eV": 7.26, "interband_onset_eV": null, "reflectance_percent": {"450 nm": 70, "550 nm": 69, "633 nm": 66, "650 nm": 67}, "permittivity_at_633_nm": {"ε1": -11, "ε2": 12}, "interband_ε2": {"0.5 eV": 71, "0.75 eV": 30, "1 eV": 29, "1.25 eV": 25, "1.5 eV": 19, "2 eV": 11, "3 eV": 3.6, "5 eV": 3.0}, "plasmonic_quality_−ε1/ε2_at_633_nm": 0.92, "colour_CIELAB": {"L*": 86, "a*": -2, "b*": -1, "C*": 2}, "sunlight_absorbed_by_an_opaque_piece_percent": 31, "daylight_through_a_10_nm_film_percent": 37, "width_of_hyperbolic_range_eV": 0.0, "absorption_of_a_small_sphere_in_water_um2_per_um3": {"400 to 700 nm": 31, "700 to 1350 nm": 5.2}, "mean_interband_ε2_from_800_to_2500_nm": 31}, "structure": {"cell": {"a": 4.666, "c": 8.108}, "sites": [["Ba", "1a", 0, 0, 0], ["Ca", "1b", 0, 0, 0.5], ["Ag", "2d", "1/3", "2/3", 0.2999], ["Zn", "2d", "1/3", "2/3", 0.6994]], "relaxed_in": "r²SCAN", "starting_structure": "a calculated one from the Alexandria database"}, "ground_state": {"method": "r²SCAN", "program": "dft", "energy_above_hull_meV_per_atom": 32, "magnetic_order": "none"}, "notes_on_the_results": {"notes": ["The free electrons' plasma energy is 4.52 eV (5.3 across c and 2.4 along c). The plasmon is given for light polarised across c, where the crystal conducts best. That polarisation's ε₁ first rises through zero at 4.66 eV, but with an ε₂ of 2.5 that is too damped to count as a plasmon. With such a loss a zero counts only if its width is under a fifth of its energy, and this one's width is 1.95 eV. The lowest zero that is sharp, or has little loss, is the plasmon at 7.26 eV. By axis, the lowest plasmons are: 7.26 eV (a zero at 4.66 eV is too damped) across c and 4.86 eV (a zero at 0.33 eV is too damped) along c.", "Up to 8 eV, the mean ε₂ of the transitions between bands has local peaks of 5.2 at 3.4 eV and 4.4 at 5.4 eV. For light polarised across c, the ε₂ of the transitions between bands is already over 1 at 0.3 eV, the lowest energy that is looked at, so no onset is given. A clear window, in which it stays under 1 just above the plasmon, is looked for only where the plasmon lies under 5 eV.", "At 633 nm, by axis, ε is −16 + 12i across c and −1.4 + 12i along c. Depending on the polarisation, it reflects 76% across c and 47% along c, a contrast of 28 points by the unrounded values.", "Between 0.5 and 5 eV, a small sphere of it in water absorbs with its most prominent peak at 3.18 eV, where its cross-section for each volume is 149 μm² per μm³ and ε is −3.4 + 1.6i for the polarisation that absorbs most. The sphere's plasmon needs ε₁ near −3.5 and a small ε₂.", "From 7.53 eV to 8 eV, the highest that is looked at, ε₁ is negative for one polarisation and positive for another, and that is the widest of several such stretches. But to count as hyperbolic it has to be larger in size than ε₂ in both, and no such range is 0.05 eV wide. Within that stretch it comes nearest at 7.99 eV, where ε is −0.50 + 1.6i across c and 0.13 + 1.9i along c."]}, "run_times": {"this_property": ["r²SCAN single point with independent-particle optics (6 atoms, 450 k-points, 95 bands, k·p interpolation between the k-points): 62 s on 4 vCPUs (AMD EPYC)."]}}